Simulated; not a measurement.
{"formula": "LaCo2P2", "space_group": "P4/nmm", "property": "magnetic ground state among collinear orders", "method": {"name": "r²SCAN", "program": "dft", "known_error": "On metals of V to Ni other than oxides and halides in our tests, it told rightly whether a magnet has a net moment or is an antiferromagnet in 82 of 96, made strong magnets' net moments 14% too large on average, and gave moments to 13 of 22 that have no magnetic order. Its competing phases and elements may have used any of our builds. Put on one zero, their energies agreed within 0.13 meV per atom in nine of ten, but about one magnetic run in fifty ended in another state."}, "notes": ["The moments are spins alone, and a site's is that within a sphere whose radius is about 0.4 of its atom's shortest bond.", "A label such as Co1 counts that element's sites, in the structure's order.", "Moments that are too large can reverse the polarisation's sign, as they do in iron.", "r²SCAN puts the magnetic metals Cr, Fe and Co too low in energy beside many of their compounds, so one that has been made can seem unstable, most of all where that element is among its competing phases.", "In our tests r²SCAN made most magnetic metals' net moments too large, a few by over half. A weak moment can be several times too large, and even a large one may not be real."], "caution": "Some of these results are doubtful; see the notes after them.", "values": {"magnetic_order": "ferromagnetic", "kind_of_order_is_decided_in_this_method": false, "net_moment_μB_per_formula_unit": 0.86, "magnetisation_T": 0.13, "site_moments_μB": {"Co1": 0.95, "Co2": -0.06}, "spin_polarisation_at_fermi_level_percent": -2, "list_of_orders": [{"order": "parallel spins", "energy_meV_per_magnetic_atom": 0}, {"order": "spins opposed in none of the Co1–Co1 pairs at 2.86 Å and all at 9.22 Å", "energy_meV_per_magnetic_atom": 0.4}, {"order": "spins opposed in 1/4 of the Co1–Co1 pairs at 2.86 Å and all at 9.22 Å", "energy_meV_per_magnetic_atom": 36}, {"order": "spins opposed in half of the Co1–Co1 pairs at 2.86 Å and all at 9.22 Å", "energy_meV_per_magnetic_atom": 39}, {"order": "spins opposed in all of the Co1–Co1 pairs at 2.86 Å and all at 9.22 Å", "energy_meV_per_magnetic_atom": 117}]}, "measured": ["Measured on LaCo2P2 (I4/mmm): net moment 0.184 μB/atom (at 2 K, from Arrott plots of the magnetisation, on a single crystal).", "Measured on LaCo2P2 (I4/mmm): saturation moment per atom 0.16 μB.", "Measured on LaCo2P2 (tetragonal, I4/mmm): saturation moment per atom 0.156 μB (magnetic measurement)."], "structure": {"origin_choice": 2, "cell": {"a": 4.042, "c": 9.222}, "sites": [["La", "2c", 0.25, 0.25, 0.2551], ["Co", "2a", 0.75, 0.25, 0], ["Co", "2c", 0.25, 0.25, 0.608], ["P", "2b", 0.75, 0.25, 0.5], ["P", "2c", 0.25, 0.25, 0.8742]], "relaxed_in": "r²SCAN", "starting_structure": "a calculated one from the Alexandria database"}, "ground_state": {"method": "r²SCAN", "program": "dft", "energy_above_hull_meV_per_atom": 72}, "notes_on_the_results": {"notes": ["By their coarse meshes of k-points, the list's energies can be several meV off.", "The polarisation is averaged over about 0.1 eV, and is negative since it favours the minority spin.", "The crystal lies 72 meV per atom above another structure of this formula, one from the Materials Project in space group I4/mmm.", "The magnetic order is undecided, since the lowest states are too close to rank with confidence. One of them has opposed spins and no net moment, and the values are for another.", "This is the lowest state found from 11 collinear starts. The list's distances and energies, per magnetic atom, are from rougher runs with fewer k-points, on the structure relaxed from parallel spins. With the full k-points, and relaxed only where that promised a gain, the best other state lies 1.4 meV per magnetic atom higher. The list leaves out further states, from +40 up. The atoms that count as magnetic here are half of the Co."]}}